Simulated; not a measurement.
{"formula": "K3Ta2AsS11", "space_group": "Cc", "property": "relaxed structure and ground state", "method": {"name": "BEEF-vdW", "program": "VASP 6.6.1", "in_general": "The crystal is relaxed with density functional theory in VASP, a plane-wave PAW code, using BEEF-vdW, a nonlocal van der Waals functional that was trained on molecules, solids and surfaces, with spin. DFT starts from a learned potential's guess (PET-MAD or PET-OMat) where that lies near the starting structure, and from the starting structure too where the guess goes far. A few collinear magnetic orders are tried wherever a moment survives, and the relaxation keeps the starting symmetry unless such an order lowers it. All this is at 0 K, for perfectly ordered crystals, without zero-point energy, spin–orbit coupling or a Hubbard U. VASP gives the energies, forces and stresses, and our own optimiser moves the atoms and the cell, with the stress corrected for the finite cutoff."}, "structure": {"cell": {"a": 14.631, "b": 12.931, "c": 9.794, "beta": 99.24}, "sites": [["K", "4a", 0, 0.0671, 0], ["K", "4a", 0.1283, 0.411, 0.758], ["K", "4a", 0.2458, 0.0686, 0.6538], ["Ta", "4a", 0.2001, 0.2304, 0.2792], ["Ta", "4a", 0.3916, 0.29, 0.1009], ["As", "4a", 0.4627, 0.1464, 0.8401], ["S", "4a", 0.0374, 0.1674, 0.6869], ["S", "4a", 0.1015, 0.3008, 0.0726], ["S", "4a", 0.1185, 0.3508, 0.4222], ["S", "4a", 0.1332, 0.0826, 0.3303], ["S", "4a", 0.2086, 0.2037, 0.03], ["S", "4a", 0.306, 0.4521, 0.0397], ["S", "4a", 0.3089, 0.4048, 0.2425], ["S", "4a", 0.3284, 0.2524, 0.4768], ["S", "4a", 0.3662, 0.1688, 0.3121], ["S", "4a", 0.4015, 0.3058, 0.8496], ["S", "4a", 0.4109, 0.0997, 0.0412]], "relaxed_in": "BEEF-vdW", "starting_structure": "a measured one from the Crystallography Open Database", "before_relaxation": {"space_group": "Cc", "cell": {"a": 14.257, "b": 12.415, "c": 9.451, "beta": 100.12}, "sites": [["K", "4a", 0, 0.0671, 0], ["K", "4a", 0.1236, 0.4172, 0.7559], ["K", "4a", 0.2477, 0.0752, 0.6657], ["Ta", "4a", 0.2015, 0.2287, 0.2781], ["Ta", "4a", 0.3895, 0.2894, 0.094], ["As", "4a", 0.4659, 0.1484, 0.8279], ["S", "4a", 0.0386, 0.1686, 0.6828], ["S", "4a", 0.0967, 0.3052, 0.0686], ["S", "4a", 0.1202, 0.3489, 0.4289], ["S", "4a", 0.1321, 0.0787, 0.3321], ["S", "4a", 0.2045, 0.2043, 0.0201], ["S", "4a", 0.3028, 0.4581, 0.035], ["S", "4a", 0.3089, 0.4073, 0.2439], ["S", "4a", 0.336, 0.2475, 0.4804], ["S", "4a", 0.3691, 0.1612, 0.3073], ["S", "4a", 0.3999, 0.3108, 0.8359], ["S", "4a", 0.4057, 0.0947, 0.0237]]}}, "values": {"volume_Å3_per_atom": 26.9, "density_g_per_cm3": 3.29, "formation_energy_eV_per_atom": -0.87, "band_gap_eV": 1.96, "least_direct_gap_eV": 2.02, "magnetic_order": "none"}, "measured": ["Measured at 100 K: a = 14.257 Å, b = 12.415 Å, c = 9.451 Å and β = 100.12° (Bera et al., Journal of the American Chemical Society, 2008; COD 4101693). The relaxed volume is 11.1% larger. In the measured cell, the relaxed fractional coordinates put every atom within 0.17 Å of its measured place. One K atom's nearest As in the measured crystal lies at 3.78 Å, and in the relaxed one those two lie 4.05 Å apart. Either the calculation or the measurement may be at fault, since published coordinates are often much less sure than the cell."], "notes_on_the_results": {"notes": ["Relaxed K₃Ta₂AsS₁₁: space group Cc, 34 atoms in the primitive cell, 26.90 Å³ per atom, 3.29 g/cm³", "Neighbours: K1 has 10 S at 3.28 to 3.87 Å [2 more S at 4.21 to 4.25 Å]. K2 has 12 S at 3.36 to 4.18 Å and 1 As at 4.05 Å [1 more As at 4.47 Å]. K3 has 7 S at 3.23 to 3.75 Å and 1 As at 3.54 Å [4 more S at 4.11 to 4.23 Å]. Ta1 has 7 S at 2.24 to 2.82 Å [distorted TaS₇ pentagonal bipyramid]. Ta2 has 7 S at 2.23 to 2.88 Å [distorted TaS₇ pentagonal bipyramid]. As has 3 S (1 at 2.25, 1 at 2.29 and 1 at 2.30 Å) and 2 K at 3.54 and 4.05 Å. S1 and S4 have 1 Ta at 2.23 to 2.24 Å and 4 K at 3.23 to 3.54 Å. S2, S6 and S8 have 1 S at 2.07 to 2.10 Å, 1 Ta at 2.46 to 2.49 Å (S–S–Ta 65 to 66°) and 2 K at 3.28 to 3.51 Å. S3 and S11 have 1 As at 2.29 to 2.30 Å, 1 Ta at 2.52 to 2.56 Å (As–S–Ta 90 to 110°) and 2 K at 3.36 to 3.56 Å. S5 has 1 S at 2.10 Å, 2 Ta at 2.49 and 2.88 Å and 3 K (1 at 3.50, 1 at 3.74 and 1 at 3.83 Å). S7 has 1 S at 2.07 Å, 2 Ta at 2.48 and 2.82 Å and 2 K at 3.47 and 3.58 Å. S9 has 1 S at 2.09 Å, 2 Ta at 2.53 and 2.67 Å and 1 K at 3.75 Å. S10 has 1 As at 2.25 Å, 1 Ta at 2.50 Å (As–S–Ta 93°) and 1 K at 3.87 Å. The shortest Ta–Ta distance is 3.61 Å.", "Formation energy: −0.870 eV per atom, from bcc K (space group Im-3m), bcc Ta (space group Im-3m), grey As (space group R-3m) and orthorhombic S₈ (space group Fddd).", "Magnetism: no moments survive from a start with parallel spins.", "Band gap (BEEF-vdW): 1.96 eV, indirect, from the zone-boundary point k = (1, 0, 0) to a point near k = (0.88, 0, −0.57). At their nearest, the two edges' k-points lie 0.27 Å⁻¹ apart. The least direct gap is 2.02 eV, at a point near k = (0.2, 0.65, −0.3). Here k is in the reciprocal axes of the conventional cell."]}, "run_times": {"this_calculation": ["The learned potential PET-MAD, first guess at the structure, which DFT may not use (34 atoms): 16 s on 4 vCPUs (AMD EPYC).", "VASP, BEEF-vdW single point, 2 runs (34 atoms): 3.2 min (9 k-points, spin-polarised, light settings) and 4.7 min (24 k-points) on 32 vCPUs (AMD EPYC).", "The learned potential PET-OMat, finite-difference Hessian to precondition DFT's relaxation (34 atoms): 21 s on 4 vCPUs (AMD EPYC).", "VASP, BEEF-vdW relaxation (34 atoms, 9 k-points, 4 steps): 8.8 min on 32 vCPUs (AMD EPYC).", "VASP, BEEF-vdW single point with band energies (34 atoms, 12 k-points, bands at 173 k-points): 56 min on 32 vCPUs (AMD EPYC).", "Together these used 39 vCPU-hours."]}}